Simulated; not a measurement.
{"formula": "ZrFe2", "space_group": "Fd-3m", "property": "vacancy", "of": {"defect": "Fe vacancy", "charge": 0}, "method": {"name": "r²SCAN supercell, relaxed in a fixed cell", "program": "dft", "known_error": "In 25 pure metals the vacancy's energy was 0.3 eV from the measured one on average and up to 1.1 eV off; no alloy or metallic compound was checked, and of magnetic compounds only two oxides, whose O vacancies were 0.3 and 0.9 eV too high."}, "notes": ["It is in a ferrimagnetic supercell of 48 atoms that repeats every 10.0 Å.", "In the compound the chemical potential of Fe is at most its element's, and wherever it is lower, the vacancy costs less by as much.", "The remaining notes are on the crystal's structure and ground state.", "r²SCAN can give a metal moments that are too large, or that the real one lacks, and can choose the wrong order."], "values": {"formation_energy_with_its_atom_put_in_its_element_eV": 3.0, "the_same_with_no_atom_moved_eV": 3.04, "element_as": "ferromagnetic bcc Fe (space group Im-3m)", "change_of_net_moment_muB": -3.1}, "structure": {"origin_choice": 2, "cell": {"a": 7.101}, "sites": [["Zr", "8a", 0.125, 0.125, 0.125], ["Fe", "16d", 0.5, 0.5, 0.5]], "relaxed_in": "r²SCAN", "starting_structure": "a measured one from the Crystallography Open Database"}, "ground_state": {"method": "r²SCAN", "program": "dft", "energy_above_hull_meV_per_atom": 0, "magnetic_order": "ferrimagnetic"}, "notes_on_the_results": {"notes": ["Relaxing moves the nearest atoms: 6 Fe by 0.02 Å inwards; 6 Zr by 0.03 Å outwards.", "A learned potential (PET-OMat) gave DFT its first guess, and found no other low minimum by pushing the atoms around this vacancy."]}, "run_times": {"this_property": ["The learned potential PET-OMat, relaxations of a supercell with a vacancy (47 atoms, 1 defect position): 31 s on 16 vCPUs (AMD EPYC).", "r²SCAN relaxation in a fixed cell, 2 runs (3×3×3 k-mesh, spin-polarised): 36 s (47 atoms, 4 steps) and 44 s (48 atoms, 3 steps) on 16 vCPUs (AMD EPYC).", "r²SCAN single point, 2 runs (6 atoms, spin-polarised): 8 s (6×6×6 k-mesh) and 16 s (12×12×12 k-mesh) on 4 vCPUs (AMD EPYC).", "r²SCAN single point, 2 runs (47 atoms, spin-polarised): 29 s (3×3×3 k-mesh) and 2.5 min (6×6×6 k-mesh) on 16 vCPUs (AMD EPYC).", "Together these used 79 vCPU-minutes.", "Its runs, timed or not, include those on the perfect crystal, but not any shared ones behind its element's energy."]}}